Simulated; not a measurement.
{"formula": "Ag4SF", "space_group": "P-1", "property": "relaxed structure and formation energy", "method": {"name": "r²SCAN", "program": "dft", "known_error": "On compounds other than oxides and halides in our tests, it missed measured formation enthalpies by 0.06 eV per atom and volumes by 1.6% on average. Its competing phases and elements may have used any of our builds. Put on one zero, their energies agreed within 0.13 meV per atom in nine of ten, but about one magnetic run in fifty ended in another state."}, "notes": ["The hull is built from a list of measured and predicted phases of these elements, in the same method. Most of those were relaxed by a learned potential and then loosely by DFT, which in a few left the potential's cell as it was.", "In our tests the cohesive energies of 22 transition metals missed by 0.4 eV per atom on average, and a compound carries its elements' errors in proportion.", "A label such as Ag1 counts that element's sites, in the structure's order.", "The formation energy is relative to fcc Ag, orthorhombic S₈ and F₂ molecules.", "Our list of phases has no other structure of this formula, so none was compared.", "r²SCAN puts Cu's and Ag's filled d levels too high, so such a compound's gap is typically 0.6 to 1.1 eV too narrow, and can close."], "caution": "Some of these results are doubtful; see the notes after them.", "values": {"formation_energy_eV_per_atom": -0.457, "energy_above_hull_meV_per_atom": 29, "cohesive_energy_eV_per_atom": 3.01, "band_gap_eV": 0.16, "gap_is_direct": false, "least_direct_gap_eV": 0.76, "density_g_per_cm3": 7.85, "volume_Å3_per_atom": 17.0, "magnetic_order": "none", "dimensions_of_bonding": 3, "is_polar": false, "nearest_neighbours_Å": {"Ag–F": 2.3, "Ag–S": 2.48}, "neighbours": {"Ag1": "1 S at 2.48 Å, 2 F at 2.70 and 2.96 Å and 7 Ag at 2.77 to 2.95 Å [1 more S at 3.22 Å]", "Ag2": "1 F at 2.55 Å, 2 S at 2.60 and 2.74 Å and 7 Ag at 2.79 to 3.14 Å", "Ag3": "2 F at 2.30 and 2.45 Å, 2 S at 2.52 and 2.93 Å and 4 Ag (1 at 2.91, 2 at 2.95 and 1 at 3.14 Å)", "Ag4": "1 F at 2.40 Å, 2 S at 2.56 and 2.94 Å and 6 Ag at 2.77 to 3.25 Å", "S": "7 Ag at 2.48 to 2.94 Å", "F": "5 Ag at 2.30 to 2.70 Å [distorted FAg₅ trigonal bipyramid]"}, "lowest_mixture_of_other_formulas": [{"formula": "Ag2F", "space_group": "P-3m1", "share_of_atoms": 0.5, "formation_energy_eV_per_atom": -0.847, "structure_is_from": "the Materials Project"}, {"formula": "Ag2S", "space_group": "Cmcm", "share_of_atoms": 0.5, "formation_energy_eV_per_atom": -0.125, "structure_is_from": "the Materials Project"}], "energy_above_that_mixture_meV_per_atom": 29}, "structure": {"cell": {"a": 6.094, "b": 6.18, "c": 6.79, "alpha": 64.32, "beta": 73.22, "gamma": 63.03}, "sites": [["Ag", "2i", 0.0236, 0.2287, 0.1114], ["Ag", "2i", 0.0691, 0.2339, 0.6889], ["Ag", "2i", 0.3118, 0.8361, 0.4829], ["Ag", "2i", 0.3629, 0.7828, 0.0147], ["S", "2i", 0.2783, 0.3002, 0.2865], ["F", "2i", 0.3477, 0.4232, 0.7201]], "relaxed_in": "r²SCAN", "before_relaxation": {"source": "a calculated one from the Alexandria database", "space_group": "P-1", "cell": {"a": 6.231, "b": 6.268, "c": 6.925, "alpha": 63.67, "beta": 72.52, "gamma": 62.8}, "sites": [["Ag", "2i", 0.0348, 0.2223, 0.1117], ["Ag", "2i", 0.0663, 0.2385, 0.6893], ["Ag", "2i", 0.315, 0.8349, 0.4913], ["Ag", "2i", 0.3617, 0.7765, 0.0057], ["S", "2i", 0.2727, 0.2977, 0.2891], ["F", "2i", 0.3577, 0.417, 0.7244]]}}, "notes_on_the_results": {"notes": ["DFT reaches this structure both by itself and after a learned potential has taken the relaxation's first steps. No distortion of lower symmetry was looked for, except any that an order of spins or orbitals brings, so the crystal may be unstable against one.", "With a gap as narrow as this crystal's, r²SCAN can put the wrong valley lowest, as it does in Ge.", "Through its 1 S and 2 F, Ag1 shares edges with 3 Ag, and corners with 10 Ag (Ag–F/S–Ag 60 to 171°). Through their 2 S and 1 F, Ag2 and Ag4 each share edges with 3 Ag, and corners with 11 Ag (Ag–F/S–Ag 60 to 166°). Through its 2 S and 2 F, Ag3 shares edges with 4 Ag, and corners with 14 Ag (Ag–F/S–Ag 70 to 171°).", "No moments survive from a start with parallel spins.", "The band gap is indirect, from the zone-boundary point k = (0, 0.5, 0) to the zone-boundary point k = (0, 0.5, 0.5). The least direct gap lies at the zone-boundary point k = (0, 0.5, 0.5). Here k is in the reciprocal axes of the conventional cell."]}, "run_times": {"relaxation_and_ground_state": ["The learned potential PET-MAD, first guess at the structure, which DFT may not use (12 atoms): 11 s on 4 vCPUs (AMD EPYC).", "r²SCAN single point, 5 runs (12 atoms): from 7 s (4×4×4 k-mesh, spin-polarised, light settings) to 13 s (6×6×6 k-mesh) on 16 vCPUs (AMD EPYC), summing to 55 s.", "r²SCAN single point, 2 runs (12 atoms): 12 s (4×4×4 k-mesh, light settings) and 25 s (48 k-points, spin-polarised) on 4 vCPUs (AMD EPYC).", "r²SCAN relaxation, 2 runs (12 atoms, 6 steps): 11 s (48 k-points) and 26 s (6×6×6 k-mesh) on 16 vCPUs (AMD EPYC).", "r²SCAN single point with band energies, 2 runs (12 atoms, 120 k-points): 9 s (bands at 45 k-points) and 16 s (bands at 341 k-points) on 16 vCPUs (AMD EPYC).", "Together these used 34 vCPU-minutes."]}}